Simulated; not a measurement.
{"formula": "Cu3Mg(OH)6Cl2", "space_group": "P-3m1", "property": "sound speeds, the Debye temperature, and rough estimates of the thermal conductivity", "method": {"name": "Christoffel's equation for sound, starting from the crystal as relaxed in r²SCAN+U+rVV10 (U = 3 eV on Cu)", "program": "dft", "run_in": "r²SCAN+U+rVV10", "by_quantity": ["Debye temperature, longitudinal speed of sound, transverse speed of sound: r²SCAN+U+rVV10, from the elastic constants"], "in_general": "The elastic constants, from strained cells in the ground state's own method, give the speeds and the Debye temperature. Cahill's model gives the conductivity of a glass, and Slack's formula a rough one for the crystal, with no scattering calculated and the anharmonicity guessed from Poisson's ratio. In our test on 51 measured crystals, with r²SCAN's elastic constants, Slack's was typically off by a factor of 2.6, either way. The ground state's own program gives the stresses. Our own scripts fit the elastic constants to them, and apply the published formulas."}, "structure": {"cell": {"a": 6.21, "c": 5.693}, "sites": [["Cu", "3e", 0.5, 0, 0], ["Mg", "1a", 0, 0, 0], ["O", "6i", 0.175, 0.825, 0.1597], ["H", "6i", 0.1993, 0.8007, 0.3243], ["Cl", "2d", "1/3", "2/3", 0.6329]], "relaxed_in": "r²SCAN+U+rVV10 (U = 3 eV on Cu)", "starting_structure": "a measured one from the Crystallography Open Database"}, "values": {"longitudinal_sound_speed_of_a_polycrystal_in_km/s": 5.17, "shear_sound_speed_of_a_polycrystal_in_km/s": 2.95, "Debye_mean_of_the_sound_speeds_in_km/s": 3.23, "highest_sound_speed_in_any_direction_in_km/s": 5.9, "lowest_sound_speed_in_any_direction_in_km/s": 2.52, "acoustic_impedance_of_a_polycrystal_in_MRayl": 17.5, "Debye_temperature_from_the_elastic_constants_in_K": 438, "least_lattice_thermal_conductivity_at_300_K_by_Cahill's_model_in_W/(m_K)": 1.12, "lattice_thermal_conductivity_at_300_K_by_Slack's_formula_in_W/(m_K)": 2.6}, "notes_on_the_results": {"notes": ["Sound, from the elastic constants by the DFT code's r²SCAN+U+rVV10: in a polycrystal 5.17 km/s lengthwise and 2.95 in shear, from a bulk modulus of 51.3 GPa, a shear modulus of 29.4 GPa and a density of 3.39 g/cm³. Its acoustic impedance is 17.5 MRayl.", "The three waves' speeds in km/s are 5.90, 3.40 and 2.52 along a; 4.50, 2.52 and 2.52 along c. Over all directions they range from 2.52 to 5.90.", "Debye temperature: 438 K, from a mean speed of 3.23 km/s, which is over the single crystal's directions and weights the slowest waves most.", "Cahill's model gives 1.12 W/(m K) at 300 K for the conductivity that its lattice would have as a glass, which is roughly the least that it could have.", "Slack's formula gives 2.6 W/(m K) at 300 K, for 18 atoms in the primitive cell and a Grüneisen parameter of 1.55, which is only guessed from Poisson's ratio, 0.26. No scattering of phonons was calculated."]}, "run_times": {"this_calculation": ["r²SCAN+U+rVV10 relaxation in a fixed cell for the elastic constants, 5 runs (18 atoms, 5×5×5 k-mesh, spin-polarised): from 26 s (1 step) to 74 s (4 steps) on 4 vCPUs, summing to 4.0 min."]}}